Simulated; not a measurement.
{"formula": "NaBaAlS3", "space_group": "Pnma", "property": "Bader charges", "method": {"name": "r²SCAN, with Bader's analysis of the density", "program": "our DFT code", "known_error": "In our tests on over 100 crystals, our DFT code's and VASP's mean charges of an element differed by 0.01 e in the median, and by about 0.3 e at most, in perchlorates, where our DFT code's match a calculation with all the electrons."}, "notes": ["Sites are numbered by element in the order of the structure's list, and are given only where an element's atoms differ by 0.05 e or more.", "A Bader charge is not an oxidation state: in a salt it's usually smaller, and in an alloy it also counts how the atoms share the space.", "Our own script averages the atoms' charges, and gives any maximum of the density on a bond between two like atoms of a non-metal or metalloid to those atoms.", "The remaining notes are on the crystal's structure and ground state.", "The gap in r²SCAN is typically 20 to 30% too narrow, by our tests."], "caution": "The crystal's structure or ground state is in some doubt; see the notes after the results.", "values": {"mean_charges_e": {"Na": 0.87, "Ba": 1.5, "Al": 2.34, "S": -1.57}, "charges_of_unlike_sites_e": {"S1": -1.58, "S2": -1.52, "S3": -1.53, "S4": -1.56, "S5": -1.62}, "mean_basin_volumes_Å3": {"Na": 10.0, "Ba": 26.9, "Al": 5.1, "S": 36.1}}, "structure": {"cell": {"a": 19.763, "b": 8.845, "c": 6.887}, "sites": [["Na", "4a", 0, 0, 0], ["Na", "4c", 0.102, 0.25, 0.3246], ["Ba", "8d", 0.169, 0.5104, 0.7361], ["Al", "4c", 0.3133, 0.25, 0.749], ["Al", "4c", 0.457, 0.25, 0.8924], ["S", "4c", 0.0572, 0.25, 0.7518], ["S", "4c", 0.2422, 0.25, 0.9973], ["S", "4c", 0.2488, 0.25, 0.4878], ["S", "4c", 0.4543, 0.25, 0.2169], ["S", "8d", 0.1108, 0.5575, 0.2697]], "relaxed_in": "r²SCAN", "starting_structure": "a measured one from the Crystallography Open Database"}, "ground_state": {"method": "r²SCAN", "program": "our DFT code", "energy_above_hull_meV_per_atom": 0, "magnetic_order": "none"}, "notes_on_the_results": {"notes": ["The remaining notes are on the crystal's structure and ground state.", "The crystal's relaxation moved far from the starting structure."]}, "run_times": {"this_property": ["Our DFT code, r²SCAN single point with Bader charges (48 atoms, 40 k-points): 40 s on 16 vCPUs (AMD EPYC)."]}}